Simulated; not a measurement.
{"formula": "PdAu6Zn2", "space_group": "C2/m", "property": "optical response and colour of a metal", "method": {"name": "r²SCAN", "program": "dft", "known_error": "In our tests on 21 metals, its reflectance near 633 nm missed the measured one by 4 percentage points in the median, but by 19 to 28 in copper, TiN and AuAl₂, and in an earlier test by 38 in VN."}, "notes": ["The spectrum is that of independent particles, without local fields or spin–orbit coupling. The free electrons' damping isn't calculated, but taken as 0.1 eV. The transitions between bands are smeared by 0.1 eV, and their lifetimes, which would smooth peaks and dips, are left out.", "A reflectance is a flat surface's at normal incidence, and the colour is that of its mirror reflection in daylight. They and ε are means over polarisations. The film is free-standing and has that mean ε, and the sunlight is AM1.5G. The sphere is far smaller than the wavelength, and a value for a range is a mean over photon energy.", "r²SCAN puts the filled d bands of Au too high, so any transitions from them begin too low, in a true metal by some tenths of an eV.", "The lowest plasmon is taken as the first energy at which ε₁ rises through zero with an ε₂ under 2, or under 5 if that zero is sharp."], "structure": {"cell": {"a": 7.603, "b": 4.848, "c": 8.379, "beta": 102.74}, "sites": [["Pd", "2a", 0, 0, 0], ["Au", "4i", 0.0271, 0, 0.342], ["Au", "4i", 0.3241, 0, 0.8888], ["Au", "4i", 0.351, 0, 0.234], ["Zn", "4i", 0.3229, 0, 0.5704]], "relaxed_in": "r²SCAN", "starting_structure": "a calculated one from the Alexandria database"}, "values": {"unscreened_plasma_energy_of_free_electrons_eV": 7.26, "least_unscreened_plasma_energy_over_polarisations_eV": 5.8, "polarisation_of_plasmon_and_onset": "in the direction in which the crystal conducts best", "lowest_plasmon_eV": null, "interband_onset_eV": null, "reflectance_percent": {"450 nm": 60, "550 nm": 66, "633 nm": 68, "650 nm": 69}, "permittivity_at_633_nm": {"ε1": -11, "ε2": 14}, "interband_ε2": {"0.5 eV": 71, "0.75 eV": 35, "1 eV": 23, "1.25 eV": 20, "1.5 eV": 14, "2 eV": 13, "3 eV": 7.8, "5 eV": 5.1}, "plasmonic_quality_−ε1/ε2_at_633_nm": 0.8, "colour_CIELAB": {"L*": 85, "a*": -1, "b*": 5, "C*": 5}, "sunlight_absorbed_by_an_opaque_piece_percent": 25, "daylight_through_a_10_nm_film_percent": 30, "width_of_hyperbolic_range_eV": 0.0, "absorption_of_a_small_sphere_in_water_um2_per_um3": {"400 to 700 nm": 23, "700 to 1350 nm": 3.1}, "mean_interband_ε2_from_800_to_2500_nm": 28}, "ground_state": {"method": "r²SCAN", "program": "dft", "energy_above_hull_meV_per_atom": 88, "magnetic_order": "none"}, "notes_on_the_results": {"notes": ["The free electrons' plasma energy is 7.26 eV (7.9 along b, 7.8 nearly perpendicular to the bc plane and 5.8 at 4° from c). The plasmon is given for light polarised in the direction in which the crystal conducts best. That polarisation's ε₁ first rises through zero at 7.75 eV, but with an ε₂ of 3.3 that is too damped to count as a plasmon. With such a loss a zero counts only if its width is under a fifth of its energy, and this one's width is more than that energy. That polarisation has no plasmon up to 24 eV.", "For light polarised in the direction in which the crystal conducts best, the ε₂ of the transitions between bands is already over 1 at 0.3 eV, the lowest energy that is looked at, so no onset is given.", "At 633 nm, depending on the polarisation, the reflectance runs from 65 to 70%, a contrast of 4 points by the unrounded values.", "The absorption of a small sphere of it in water has no strong, clear peak between 0.5 and 5 eV, but rises to 83 μm² per μm³ by 5 eV. The sphere's plasmon needs ε₁ near −3.5 and a small ε₂.", "From 5.34 eV to 7.14 eV, ε₁ is negative for one polarisation and positive for another, and that is the widest of several such stretches. But to count as hyperbolic it has to be larger in size than ε₂ in both, and no such range is 0.05 eV wide. Within that stretch it comes nearest at 6.40 eV, where ε is −0.46 + 3.8i at 34° from a and 0.45 + 4.6i at 47° from c.", "The remaining notes are on the crystal's structure and ground state.", "Another structure of this formula, one from Alexandria in space group C2/m too but with its atoms arranged differently, lies 67 meV per atom below the crystal."]}, "run_times": {"this_property": ["r²SCAN single point with independent-particle optics (9 atoms, 484 k-points, 132 bands, k·p interpolation between the k-points): 91 s on 16 vCPUs (Intel Xeon)."]}}